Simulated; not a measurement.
{"what": "Modifying a surface, as before an etch: added O, on diamond(100)-(2×1), with one H on each dimer atom", "coverage": "8 O atoms in the cell, which is 7.9 per nm², or 1/2 for each (1×1) cell of the unreconstructed face", "series": "The coverage changes, through 1, 2, 8 and 16 in the cell.", "method": "Plane-wave PAW DFT in our DFT code, with a smooth cutoff centred on 570 eV, a Γ-centred 3×3 mesh, a dipole correction, and Gaussian smearing of 0.02 eV, extrapolated to zero. Slabs and gases were relaxed in r²SCAN+rVV10. RPBE, rev-vdW-DF2 and HSE06 are single points on the r²SCAN+rVV10 structures and lattice, and of those only rev-vdW-DF2 has dispersion. The cell keeps the untreated lattice, so a modified layer can be strained. Energies have no zero-point, thermal or spin–orbit terms, and none is a barrier. Each slab's energy had a search for lower electronic states, spin-polarised ones included (a lighter one in HSE06). Each gas is the lowest of a few shapes, in each functional's own lowest spin, which needn't be the measured ground state.", "starting_surface": "C₁₂₈H₃₂, over 101.2 Å². The slab was cut from the bulk crystal, with 8 atomic layers and a back of H-ended dimers. The lowest 3 layers and their H are held.", "search": "Basin hopping with short anneals, on the learned potentials PET-MAD-XS and PET-MAD-S (1.6), which have no spin, tried 10,024 structures, with the added atoms on the surface, in its bonds and beneath it. The surface's own atoms could move, but none was added or lost. A structure didn't count if a molecule had come off, if two like added atoms had bonded, if one lay among the held atoms, or if it stood over 6 Å above the starting top. DFT calculated 16 of them and relaxed 11, with PET-MAD-S choosing the optimiser's steps. The lowest in this cell needn't be the real surface's form, nor one that it can reach.", "known_errors": "This kind's check against measurements passed for structures, and missed for energies and levels. In r²SCAN+rVV10, 25 bond lengths of adatoms on metals, Si and Ge were off by a mean 1.3% (0.03 Å), and the commonest site was right in all 30 layers, though for I on Ni(100) the lowest structure was a rebuilt one, and not the measured overlayer. It overbound H, O, Cl and I on metals by a mean 12% of the bond to the free atom (0.41 eV in 14 cases, against a mark of 8%), and by 28% in the four with a halogen. On those 14, rev-vdW-DF2 erred by 12% and RPBE by 5%. They take the lowest calculated coverage, which can be below the measured one. In r²SCAN+rVV10, eight changes of a work function, ionisation energy or electron affinity were off by a mean 38% (0.51 eV, against a mark of 25%), and 11 of 12 measured signs were right. The largest error was 87% (2.6 eV), for O on diamond, where the search found a rebuilt layer that the real surface needn't have. No binding energy was checked on a semiconductor. Against nine measured enthalpies of reactions among main-group gases, the bare electronic energies were off by a mean 2% (0.16 eV) in r²SCAN+rVV10, 8% in RPBE, 5% in rev-vdW-DF2 and 2% in HSE06. Against four of tungsten's fluorides, which also lack spin–orbit coupling, r²SCAN+rVV10 overbound by a mean 7% (0.9 eV). Removal energies haven't been checked against measurements, and aren't etch rates. They can jump by several eV between coverages, with how well the hole heals. Of about 1,600 whose remaining atoms another calculation also reached, a fifth were over 10% lower with the rest in its lowest known form. RPBE's removal energies can be far below the others'. In one test each on Si, TiN and HfO₂, relaxing the slabs in RPBE at its own volume raised them by 1, 5 and 19% (up to 0.65 eV), which closed under a fifth of that difference. A second search, twice as hard and from another seed, ended over 0.05 eV a cell above or below the first in 3 of 78 plain overlayers, and in 33 of 76 rebuilt layers. Those 33 differed by a median 3% of the mean reaction energy (0.04 eV), and four by over 10%. On the same structures and one k-point, VASP differed from our DFT code by a mean 0.7% in both 173 reaction energies (0.01 eV) and 100 removal energies (0.03 eV).", "lowest_structure_in_r²SCAN+rVV10": "The added atoms lie on the surface, and break none of its back bonds.", "reaction_energies_eV (negative is downhill)": [{"reaction": "1/2 O₂(g) → O(surface)", "mean_from_the_starting_surface": {"r²SCAN+rVV10": -1.87, "RPBE": -1.41, "rev-vdW-DF2": -1.85, "HSE06": -1.78}, "methods_on_its_sign": "they agree", "mean_from_2_to_8_in_the_cell": {"r²SCAN+rVV10": -1.9, "RPBE": -1.47, "rev-vdW-DF2": -1.89, "HSE06": -1.82}}, {"reaction": "O(g) → O(surface)", "mean_from_the_starting_surface": {"r²SCAN+rVV10": -4.7, "RPBE": -4.31, "rev-vdW-DF2": -4.93, "HSE06": -4.49}, "methods_on_its_sign": "they agree"}, {"reaction": "H₂O(g) → O(surface) + H₂(g)", "mean_from_the_starting_surface": {"r²SCAN+rVV10": 0.61, "RPBE": 0.95, "rev-vdW-DF2": 0.57, "HSE06": 0.84}, "methods_on_its_sign": "they agree"}], "taking_off_an_atom": {"about": "The energy to take one atom of the surface into the gas, alone or with ligands from within 5 Å. PET-MAD-S ranked up to 12 unlike atoms that have enough within that reach, mostly with only their own and the nearest others, and DFT relaxed what the easiest of those left behind. That had no further search, so each value is an upper bound on its reaction's energy in this cell. A lone atom was taken from a modified site. Bonds and moves are net changes, since a like atom can drop into the hole. Only these products were tried.", "from_this_surface": [{"leaves_as": "C(g)", "its_unpaired_electrons_in_r²SCAN+rVV10": 2, "energy_eV": {"r²SCAN+rVV10": 10.16, "RPBE": 9.1, "rev-vdW-DF2": 10.14, "HSE06": 10.53}, "methods_on_the_sign": "they agree", "bonds_cut": {"C–C": 3, "C–O": 1}, "atoms_tried": 3, "largest_move_of_the_rest_Å": 1.39}, {"leaves_as": "CO(g)", "its_unpaired_electrons_in_r²SCAN+rVV10": 0, "energy_eV": {"r²SCAN+rVV10": 4.42, "RPBE": 3.57, "rev-vdW-DF2": 4.54, "HSE06": 4.46}, "methods_on_the_sign": "they agree", "bonds_cut": {"C–C": 3, "O–H": 1}, "net_bonds_gained_by_the_rest": {"C–H": 1}, "its_ligands": "It had 1 of its 1 ligand already.", "atoms_tried": 12, "largest_move_of_the_rest_Å": 2.25}, {"leaves_as": "CO₂(g)", "its_unpaired_electrons_in_r²SCAN+rVV10": 0, "energy_eV": {"r²SCAN+rVV10": 2.44, "RPBE": 1.17, "rev-vdW-DF2": 2.33, "HSE06": 2.61}, "methods_on_the_sign": "they agree", "bonds_cut": {"C–C": 3, "O–H": 2, "C–O": 1}, "net_bonds_gained_by_the_rest": {"C–H": 3, "O–H": -1}, "its_ligands": "It had 1 of its 2 ligands, and took 1 from other atoms.", "atoms_tried": 12, "largest_move_of_the_rest_Å": 2.58}], "from_the_starting_surface": [{"leaves_as": "CH(g)", "its_unpaired_electrons_in_r²SCAN+rVV10": 1, "energy_eV": {"r²SCAN+rVV10": 10.74, "RPBE": 10.02, "rev-vdW-DF2": 10.79, "HSE06": 11.13}, "methods_on_the_sign": "they agree", "bonds_cut": {"C–C": 3}, "its_ligands": "It had 1 of its 1 ligand already.", "atoms_tried": 3, "largest_move_of_the_rest_Å": 0.38}]}, "the_modified_layer": {"about": "All in r²SCAN+rVV10, as means over each group. For the surface's own atoms, two numbers are the values before and after the modification. Bonds are judged by distance. A back bond joins two of the starting surface's atoms, other than H and terminal groups, and counts as broken once it's 25% longer or another atom has gone into it. ICOHP (more negative for a stronger covalent bond, and not a bond energy) and the bond order ICOBI come from our DFT code's own, still provisional projection, and compare only between bonds of the same elements. Bader's charges are left out where their basins are in doubt. Löwdin's depend on the projection, and show only trends.", "added_atoms": [{"atoms": "8 O, bonded to 1 C and 1 H", "height_over_those_Å": 0.51, "Bader_charge_e": -1.19, "Löwdin_charge_e": -0.52, "O–C": {"length_Å": 1.414, "ICOHP_eV": -12.2, "ICOBI": 0.96}, "O–H": {"length_Å": 0.982, "ICOHP_eV": -9.11, "ICOBI": 0.71}}], "lowest_and_highest_added_atom_over_the_starting_top_Å": [0.3, 0.37], "mean_distance_to_the_nearest_like_added_atom_Å": {"O": 2.57}, "the_surface's_atoms": [{"atoms": "8 C, bonded to 1 O of the added atoms", "rise_Å": 0.0, "Bader_charge_e": [0.01, 0.51], "change_of_Löwdin_charge_e": 0.35, "back_bonds_an_atom": {"before": 3.0, "kept": 3.0}, "kept_back_bonds": {"to": "C", "length_Å": [1.566, 1.57], "ICOHP_eV": [-10.07, -10.08], "ICOBI": [0.961, 0.928]}}], "broken_back_bonds_in_the_cell": 0}, "levels_eV": {"about": "The edges are the highest filled and lowest empty levels on the mesh, from the vacuum over the top face. The whole slab's are often states of its untreated back, so the upper half's take only levels with a third or more of their weight above about the starting slab's middle, and can jump by 1 eV or more as a level crosses that share. They are a thin slab's, which may be surface states, and aren't the bulk's ionisation energy or electron affinity.", "edges": {"r²SCAN+rVV10": {"before": {"whole_slab": [-4.39, -0.44], "upper_half": [-4.39, -0.44]}, "after": {"whole_slab": [-5.28, -1.41], "upper_half": [-5.28, -0.53]}}, "HSE06": {"before": {"whole_slab": [-4.87, -0.55], "upper_half": [-4.87, -0.55]}, "after": {"whole_slab": [-5.85, -1.6], "upper_half": [-5.85, -0.59]}}}, "rise_of_the_vacuum_level_over_the_held_atoms'_potential": {"r²SCAN+rVV10": 0.97, "RPBE": 0.93, "rev-vdW-DF2": 0.95, "HSE06": 1.05}}, "other_structures": {"others_that_r²SCAN+rVV10_relaxed_to_within_0.01_to_0.2_eV_a_cell": 2, "some_with_other_sites_or_bonds (which needn't be the next lowest)": [{"r²SCAN+rVV10_energy_above_this_one_eV_a_cell": 0.25, "added_atoms": "7 O bonded to 1 C and 1 H; 1 O bonded to 2 C. Broken bonds of the surface's own: 1."}]}, "structure": {"about": "Relaxed in r²SCAN+rVV10, in Cartesian Å, and without its 80 deepest atoms.", "cell": [[10.062, 0.0, 0.0], [0.0, 10.062, 0.0], [0.0, 0.0, 28.0]], "added": ["O 10.03 3.71 10.50", "O 5.00 8.74 10.50", "O 5.12 3.84 10.44", "O 0.09 8.87 10.44", "O 10.05 6.30 10.43", "O 5.02 1.27 10.43", "O 2.56 3.89 10.43", "O 7.59 8.92 10.43"], "others": ["H 5.14 2.07 10.98", "H 0.11 7.10 10.98", "H 1.65 3.80 10.79", "H 6.68 8.83 10.79", "H 4.19 3.98 10.74", "H 9.23 9.01 10.74", "H 4.90 9.71 10.55", "H 9.93 4.68 10.55", "H 7.54 3.76 10.13", "H 2.51 8.79 10.13", "H 7.54 6.33 10.11", "H 2.51 1.30 10.11", "H 2.52 6.32 10.10", "H 7.55 1.29 10.10", "H 5.03 6.32 10.10", "H 0.00 1.29 10.10", "C 5.02 8.34 9.14", "C 10.05 3.31 9.14", "C 7.55 8.37 9.12", "C 2.52 3.33 9.12", "C 7.54 3.34 9.12", "C 2.51 8.37 9.12", "C 5.04 3.36 9.11", "C 0.01 8.39 9.11", "C 2.52 6.76 9.11", "C 7.55 1.73 9.11", "C 7.54 6.74 9.10", "C 0.00 6.76 9.10", "C 2.51 1.71 9.10", "C 5.03 1.73 9.10", "C 5.03 6.74 9.09", "C 10.06 1.71 9.09", "C 6.29 8.74 8.32", "C 1.26 3.71 8.32", "C 3.77 3.72 8.32", "C 8.80 8.75 8.32", "C 8.80 3.70 8.31", "C 3.77 8.73 8.31", "C 6.29 3.71 8.30", "C 1.26 8.74 8.30", "C 8.80 6.39 8.29", "C 3.77 1.36 8.29", "C 6.29 1.37 8.29", "C 1.26 6.40 8.29", "C 3.77 6.40 8.28", "C 8.80 1.37 8.28", "C 6.29 6.39 8.28", "C 1.26 1.36 8.28", "C 1.26 5.04 7.50", "C 6.29 0.01 7.50", "C 8.81 5.04 7.49", "C 3.78 0.00 7.49", "C 3.77 5.04 7.49", "C 8.80 0.01 7.49", "C 6.29 5.04 7.49", "C 1.26 0.01 7.49", "C 3.78 2.56 7.31", "C 8.81 7.59 7.31", "C 6.29 7.59 7.31", "C 1.26 2.56 7.31", "C 6.29 2.56 7.31", "C 1.25 7.59 7.31", "C 3.77 7.59 7.31", "C 8.81 2.56 7.31", "C 5.03 0.01 6.57", "C 0.00 5.04 6.57", "C 2.51 5.04 6.57", "C 7.54 0.01 6.57", "C 7.55 5.04 6.57", "C 2.52 0.01 6.57", "C 5.03 5.04 6.57", "C 10.06 0.01 6.57", "C 7.55 7.59 6.46", "C 2.52 2.56 6.46", "C 7.55 2.56 6.46", "C 2.52 7.59 6.46", "C 5.03 2.56 6.46", "C 10.06 7.59 6.46", "C 5.03 7.59 6.46", "C 0.00 2.56 6.46"]}, "second_code": {"method": "r²SCAN+rVV10 single points on the same structures, in our DFT code and in VASP (600 eV), in eV. Both use one k-point, so they compare the codes and aren't converged values.", "1/2 O₂(g) → O(surface)": {"our DFT code": -1.87, "VASP": -1.88}, "taking off CO₂(g)": {"our DFT code": 2.45, "VASP": 2.49}}, "run_times": ["r²SCAN+rVV10 relaxation of the starting surface in our DFT code, with other functionals' single points (160 atoms): 915 s on 16 vCPUs (Intel Xeon).", "r²SCAN+rVV10 relaxations of a gas in our DFT code, with other functionals' single points, 8 runs (1 to 3 atoms): 29 to 1,543 s each on 8 vCPUs (AMD EPYC).", "relaxations with the treatment undone, on the learned potential PET-MAD-S (1.6): 91 s on 16 vCPUs (Intel Xeon).", "r²SCAN+rVV10 relaxations of the surfaces that products leave behind, in our DFT code, with other functionals' single points, 2 runs (158 to 166 atoms): 5,822 to 6,052 s each on 16 vCPUs (Intel Xeon).", "HSE06 single points in our DFT code, from r²SCAN+rVV10's states, 2 runs (158 to 167 atoms): 101 to 122 s each on one H100.", "a look for atoms to remove, on the learned potential PET-MAD-S (1.6): 74 s on 16 vCPUs (Intel Xeon).", "basin hopping on the learned potentials PET-MAD-XS and PET-MAD-S (1.6), 2 runs (168 atoms): 6,119 to 7,605 s each on 16 vCPUs (AMD EPYC).", "r²SCAN+rVV10 relaxations of a coverage's candidates in our DFT code, with other functionals' single points (168 atoms): 2,252 s on 16 vCPUs (Intel Xeon).", "single point with r²SCAN+rVV10 in our DFT code, 3 runs (160 to 168 atoms): 50 to 63 s each on 16 vCPUs (AMD EPYC)."]}